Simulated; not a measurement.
{"formula": "CdGa2S4", "space_group": "I-4", "property": "the gap and the moments in a hybrid functional", "method": {"name": "a hybrid functional, starting from the crystal as relaxed in r²SCAN", "program": "dft", "settings": {"hybrid": "B3LYP"}, "run_in": "B3LYP", "as_run": ["The DFT code calculated the crystal as relaxed in r²SCAN, with no atom moved, in B3LYP, which has 20% exact exchange at every range, with parameters fitted to molecules."], "in_general": "Bands and any moments are made self-consistent in the hybrid from the ground state's magnetic order, with atoms held and without spin–orbit coupling. The less a crystal screens, the more exact exchange it needs. In our tests against 125 nonmagnetic solids' measured gaps, HSE06 was mostly nearer where PBE0 gave under 5 eV, which averaged 0.5 too wide. PBE0 was nearer above. Beyond 6.5 eV both fell short. The DFT code gives the levels and the moments, and our own scripts find the band edges among them."}, "notes": ["The DFT code calculated the crystal as relaxed in r²SCAN, with no atom moved, in B3LYP, which has 20% exact exchange at every range, with parameters fitted to molecules."], "values": {"band_gap_by_B3LYP_in_eV": 3.56}, "structure": {"cell": {"a": 5.6, "c": 10.198}, "sites": [["Cd", "2a", 0, 0, 0], ["Ga", "2b", 0, 0, 0.5], ["Ga", "2c", 0, 0.5, 0.25], ["S", "8g", 0.2332, 0.2271, 0.6354]], "relaxed_in": "r²SCAN", "starting_structure": "a measured one from the Crystallography Open Database"}, "notes_on_the_results": {"notes": ["Band gap (B3LYP): 3.56 eV, direct, at Γ. r²SCAN's own gap is 2.73 eV, and direct."]}, "run_times": {"this_calculation": ["B3LYP single point with band energies (7 atoms, 4×4×4 k-mesh, bands at 2 k-points): 27 s on 16 vCPUs (AMD EPYC)."]}}